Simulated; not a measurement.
{"what": "The passage of one Ti atom through monolayer 1T-HfS₂ with no defect.", "series": ["Metals through monolayer 1T-HfS₂ with no defect (the metal changes)", "Ti through openings in monolayer 1T-HfS₂ (the opening changes)", "Ti through sheets with no defect (the sheet changes)"], "method": "Plane-wave PAW DFT in our DFT code, with a smooth cutoff about 360 eV, Gaussian smearing of 0.01 eV, a dipole correction and a search for lower electronic states at each minimum and top. Structures, and every value that names no other method, are from r²SCAN+rVV10 on Γ alone, at its own lattice constant. The values of HSE06+rVV10, rev-vdW-DF2, RPBE are single points at those structures, and not their own minima or saddles. HSE06's rVV10 has our DFT code's own fitted damping. RPBE has no dispersion. Each value under energies includes the change that r²SCAN+rVV10 gave on a Γ-centred 3×3 k-mesh. The periodic cell is neutral, with one guest, and the sheet free-standing, with no substrate, metal film or field. Energies are static, with no zero-point or thermal terms, and with collinear spin and no spin–orbit coupling.", "search": "The learned potential PET-MAD-S 1.6 proposed the structures: it dropped the atom on up to ten spots of each face (or of one, where they're alike) and put it at 16 random places in the sheet, all within 2.4 Å of the cell's middle, and relaxed 5 ways through, of which 1 had its minima relaxed in DFT. The minima and tops given here were then relaxed in r²SCAN+rVV10, with every atom free and the cell fixed, the tops by a climbing elastic band. The atom was also dropped on any of the usual sites that those lacked in r²SCAN+rVV10 itself. The path is the lowest over all those hops, which may be joined through copies by symmetry. Hops that looked far lower than the highest weren't climbed. No path was tried on which the atom stays behind in place of one of the sheet's, so a lower route may exist.", "lab_check": "The barriers are unchecked, as we found no measured one for a metal's passage through a known opening. Against related measurements, mostly on supported sheets or bulk crystals, r²SCAN+rVV10 missed two of our marks. Taking a top under the free atom's energy plus 0.3 eV as passable, it gave 4 of 5 reported outcomes (3 of them inferred with DFT's help), but not the only one that was blocked, Au at bilayer silica. For K on graphene it gave a binding 46% (0.46 eV) stronger, and a height just over 7% lower, than those on graphite, against marks of 25% and 7%. It met our marks on 6 bond lengths in graphene's holes (1.2% off on average; 4 are EXAFS fits of N-doped carbon powders) and on adatoms' sites and magnetism (5 of 6 right, but not Co's site).", "known_errors": "The search can miss a lower path or minimum. A second one, with other random starts and twice the effort, moved 5 of 58 random cases' barriers by over 0.1 eV: one down by 0.4 eV (53%), and four up by 8 to 14%. Another learned potential led DFT to a barrier over 0.1 eV lower in 2 of 27 (by 4 to 5%), and to such a deeper minimum in 1 of 28 (by 7% of its binding). Cells about twice as large moved 10 barriers by 0.05 eV on average (1.5% of their mean, but 45% of the smallest), and their binding energies by up to 7%, though the cases that depend most on the k-mesh weren't among them. In 4 cases VASP, on the same structures, differed by up to 0.02 eV in the barrier (at most 8%) and up to 0.13 eV in the binding energy (29% of that one).", "definitions": "A minimum counts if the guest has pulled none of the sheet's atoms from its place, or else only where no other was found. A landing is the lowest such one that an atom dropped from that side relaxed into, which can lie within the sheet, or at which the proposed paths stopped at over 1.9 Å from the middle on that side, if the way from there has the same top. A barrier is the path's top over that landing, so it leaves out the energy to get away again afterwards. The binding energy is the free atom's and the empty sheet's, less that of the deepest minimum that counts, which needn't lie on the path. A height is over the sheet's middle plane, as that lies about the atom. The solid metal is hcp Ti.", "doubts": ["Some of these results are doubtful; see the notes after them."], "empty_sheet": {"cell": "Hf16S32", "unstrained_lattice_constant_A": 3.633, "faces_are_alike": true, "widest_straight_channel_radius_to_the_nuclei_A": 1.21, "cell_moment_muB": {"r²SCAN+rVV10": 0.0, "HSE06+rVV10": 0.0, "rev-vdW-DF2": 0.0, "RPBE": 0.0}, "highest_filled_and_lowest_empty_level_from_the_upper_vacuum_eV": {"r²SCAN+rVV10": [-6.69, -5.09], "HSE06+rVV10": [-7.04, -4.94]}}, "free_atom_moment_muB": {"r²SCAN+rVV10": 4.0, "HSE06+rVV10": 2.0, "rev-vdW-DF2": 3.47, "RPBE": 3.67}, "outcome": "In r²SCAN+rVV10 the cell's moment is 2 μB at the upper landing and 0 at the top, so the barrier assumes that the spin changes freely on the way.", "energies": {"barrier_from_above_eV": {"r²SCAN+rVV10": 3.31, "HSE06+rVV10": 3.36, "rev-vdW-DF2": 2.83, "RPBE": 2.95}, "binding_energy_eV": {"r²SCAN+rVV10": 4.1, "HSE06+rVV10": 3.79, "rev-vdW-DF2": 4.7, "RPBE": 4.07}, "top_over_the_free_atom_eV": {"r²SCAN+rVV10": -0.79, "HSE06+rVV10": -0.43, "rev-vdW-DF2": -1.87, "RPBE": -1.11}, "deepest_minimum_over_the_solid_metal_eV": {"r²SCAN+rVV10": 0.78}, "top_over_the_solid_metal_eV": {"r²SCAN+rVV10": 4.09}}, "agreement": {"barrier_from_above": "The 4 functionals span 0.53 eV (16% of r²SCAN+rVV10's value), and agree on the sign.", "binding_energy": "The 4 functionals span 0.91 eV (22% of r²SCAN+rVV10's value), and agree on the sign.", "top_over_the_free_atom": "The 4 functionals span 1.44 eV (182% of r²SCAN+rVV10's value), and agree on the sign."}, "rates": {"about": "log₁₀ of the passages a second of an atom at the upper landing, by Arrhenius's law with an assumed, and not calculated, attempt frequency of 10¹³ per second. It leaves out getting away on the far side, and the atom's leaving by easier ways.", "at_100_C": {"r²SCAN+rVV10": -31.7, "HSE06+rVV10": -32.4, "rev-vdW-DF2": -25.2, "RPBE": -26.8, "spread_in_decades": 7.2}, "at_400_C": {"r²SCAN+rVV10": -11.8, "HSE06+rVV10": -12.2, "rev-vdW-DF2": -8.2, "RPBE": -9.1, "spread_in_decades": 4.0}}, "landing_from_above": {"height_A": 2.33, "nearest_neighbours_A": {"S": [2.33, 2.33, 2.33], "Hf": [3.13, 3.21, 3.22]}, "guest_hirshfeld_moment_muB": 1.4, "guest_bader_charge_e": 1.35, "largest_move_of_a_sheet_atom_A": 0.09, "cell_moment_muB": {"r²SCAN+rVV10": 2.0, "HSE06+rVV10": 2.0, "rev-vdW-DF2": 2.0, "RPBE": 2.0}, "highest_filled_and_lowest_empty_level_from_the_upper_vacuum_eV": {"r²SCAN+rVV10": [-4.75, -4.6], "HSE06+rVV10": [-4.81, -4.44]}}, "top_of_the_path": {"height_A": 0.53, "nearest_neighbours_A": {"S": [2.35, 2.38, 2.43, 2.52], "Hf": [2.66, 2.67, 3.02, 3.52]}, "guest_hirshfeld_moment_muB": 0.14, "guest_bader_charge_e": 1.36, "sheet_bonds_opened": ["Hf–S from 2.54 to 4.31 Å", "Hf–S from 2.54 to 3.98 Å"], "largest_move_of_a_sheet_atom_A": 1.09, "cell_moment_muB": {"r²SCAN+rVV10": 0.0, "HSE06+rVV10": 0.0, "rev-vdW-DF2": 0.0, "RPBE": 0.0}, "highest_filled_and_lowest_empty_level_from_the_upper_vacuum_eV": {"r²SCAN+rVV10": [-5.2, -5.02], "HSE06+rVV10": [-5.29, -4.87]}, "energy_of_bending_the_sheet_alone_eV": 4.14}, "path": {"about": "From above to below, in r²SCAN+rVV10, without the finer mesh. Energies count from the landing from above, and the images' include the smearing's entropy.", "steps": [{"minimum_eV": 0.0, "height_A": 2.33, "nearest_neighbours_A": {"S": [2.33, 2.33, 2.33], "Hf": [3.13, 3.21, 3.22]}}, {"hop": "climbed", "top_eV": 3.06, "images_height_A": [2.33, 1.61, 1.51, 1.43, 1.33, 1.05, 0.53, -0.0], "images_eV": [0.0, 0.42, 0.53, 0.79, 1.29, 2.37, 3.06, 2.86], "images_cell_moment_muB": [2.0, 0.0, 0.0, 0.0, 0.0, 0.0, 0.0, 0.0]}, {"minimum_eV": 2.86, "height_A": -0.0, "nearest_neighbours_A": {"S": [2.4, 2.4, 2.69, 2.69, 2.79, 2.79], "Hf": [2.63, 2.64, 3.23, 3.23]}}, {"hop": "a copy of another by symmetry", "top_eV": 3.06, "images_height_A": [0.0, -0.53, -1.05, -1.33, -1.43, -1.51, -1.61, -2.33], "images_eV": [2.86, 3.06, 2.37, 1.29, 0.79, 0.53, 0.42, 0.0], "images_cell_moment_muB": [0.0, 0.0, 0.0, 0.0, 0.0, 0.0, 0.0, 2.0]}, {"minimum_eV": 0.0, "height_A": -2.33, "nearest_neighbours_A": {"S": [2.33, 2.33, 2.33], "Hf": [3.13, 3.21, 3.22]}}]}, "structures": {"about": "Cartesian positions in Å, from r²SCAN+rVV10, of the guest and of 24 of the sheet's atoms about its way.", "cell": [[14.533, 0.0, 0.0], [-7.267, 12.586, 0.0], [0.0, 0.0, 17.0]], "empty": ["Hf -0.91 1.57 0.00", "S 0.91 0.52 1.44", "S -0.91 -0.52 -1.44", "Hf -2.73 4.72 0.00", "S -0.91 3.67 1.44", "S -2.72 2.62 -1.44", "Hf 0.91 -1.57 0.00", "S 2.73 -2.62 1.44", "S 0.91 -3.67 -1.44", "Hf 2.72 1.57 0.00", "S 4.54 0.53 1.44", "S 2.73 -0.52 -1.44", "Hf 0.91 4.72 0.00", "S 2.72 3.67 1.44", "S 0.91 2.62 -1.44", "Hf 4.54 -1.57 0.00", "S -4.54 -2.62 1.44", "Hf -4.54 1.57 0.00", "S -2.73 0.53 1.44", "S -4.54 -0.52 -1.44", "Hf -0.91 -4.72 0.00", "Hf -2.72 -1.57 0.00", "S -0.91 -2.62 1.44", "S -2.72 -3.67 -1.44"], "landing_from_above": ["Ti -0.89 -0.54 2.33", "Hf -0.90 1.61 -0.06", "S 0.97 0.58 1.48", "S -0.89 -0.53 -1.43", "Hf -2.73 4.73 0.01", "S -0.91 3.65 1.44", "S -2.73 2.63 -1.44", "Hf 0.92 -1.58 -0.01", "S 2.71 -2.61 1.46", "S 0.93 -3.67 -1.46", "Hf 2.75 1.58 -0.05", "S 4.53 0.53 1.45", "S 2.74 -0.54 -1.46", "Hf 0.92 4.72 0.02", "S 2.73 3.66 1.44", "S 0.91 2.63 -1.47", "Hf 4.53 -1.56 0.00", "S -4.52 -2.61 1.44", "Hf -4.59 1.60 -0.04", "S -2.76 0.55 1.48", "S -4.55 -0.53 -1.44", "Hf -0.90 -4.74 -0.05", "Hf -2.75 -1.59 -0.06", "S -0.92 -2.70 1.48", "S -2.73 -3.68 -1.47"], "top_of_the_path": ["Ti -0.37 -0.07 0.45", "Hf -1.32 2.01 -0.90", "S 1.27 0.30 2.09", "S -1.02 -0.35 -1.82", "Hf -2.84 4.83 -0.15", "S -1.04 3.50 1.10", "S -3.24 2.94 -1.96", "Hf 1.39 -2.03 0.87", "S 3.23 -2.97 1.99", "S 1.05 -3.56 -1.09", "Hf 2.79 1.49 0.46", "S 4.72 0.49 1.69", "S 2.51 -0.67 -0.87", "Hf 0.90 4.69 -0.04", "S 2.64 3.75 1.58", "S 1.08 2.44 -1.31", "Hf 4.70 -1.64 0.22", "S -4.47 -2.53 1.23", "Hf -4.65 1.65 -0.27", "S -2.64 0.67 0.91", "S -4.75 -0.46 -1.74", "Hf -0.89 -4.69 0.01", "Hf -2.86 -1.51 -0.48", "S -1.07 -2.34 1.29", "S -2.67 -3.75 -1.59"]}, "notes_on_the_results": {"doubts": ["The finer k-mesh moved r²SCAN+rVV10's binding energy from 4.46 to 4.10 eV, so it probably depends on the cell's size too. On that mesh the guest leaves a band partly filled, which at this coverage costs an energy that a lone atom wouldn't pay."]}, "run_times": ["relaxation with r²SCAN+rVV10 in our DFT code (3 atoms): 8 s on 8 vCPUs (AMD EPYC).", "starting structures, relaxed by the learned potential PET-MAD-S 1.6 (48 atoms): 26 s on 4 vCPUs (AMD EPYC).", "r²SCAN+rVV10 relaxations in our DFT code, with searches for lower electronic states, 8 runs (48 to 49 atoms): 41 to 467 s each on 16 vCPUs (AMD EPYC, Intel Xeon).", "a search for resting places and paths, by the learned potential PET-MAD-S 1.6 (49 atoms): 799 s on 8 vCPUs (AMD EPYC).", "r²SCAN+rVV10 climbing elastic band in our DFT code, with a search for lower electronic states at its top (49 atoms): 1,179 s on 16 vCPUs (AMD EPYC).", "single points in our DFT code, with searches for lower electronic states, by r²SCAN+rVV10, rev-vdW-DF2, RPBE, 4 runs (1 to 49 atoms): 195 to 2,107 s each on 16 vCPUs (AMD EPYC, Intel Xeon).", "HSE06+rVV10 single point in our DFT code, started from r²SCAN+rVV10's, with searches for lower electronic states, 3 runs (48 to 49 atoms): 22 to 81 s each on one H200.", "single points in our DFT code, with searches for lower electronic states, by r²SCAN+rVV10 (48 atoms): 39 s on 16 vCPUs (AMD EPYC).", "HSE06+rVV10 single point in our DFT code, started from r²SCAN+rVV10's, with searches for lower electronic states (1 atoms): 19 s on one H100.", "r²SCAN+rVV10 single points of the free atom in our DFT code, from 2 starts of its spin, with searches for lower electronic states (1 atoms): 223 s on 8 vCPUs (Intel Xeon).", "rev-vdW-DF2 single points of the free atom in our DFT code, from 2 starts of its spin, with searches for lower electronic states (1 atoms): 129 s on 8 vCPUs (Intel Xeon).", "RPBE single points of the free atom in our DFT code, from 2 starts of its spin, with searches for lower electronic states (1 atoms): 143 s on 8 vCPUs (Intel Xeon).", "HSE06+rVV10 single points of the free atom in our DFT code, from 2 starts of its spin, with searches for lower electronic states (1 atoms): 151 s on 8 vCPUs (AMD EPYC).", "r²SCAN+rVV10 relaxation of the solid metal in our DFT code (2 atoms): 10 s on 8 vCPUs (AMD EPYC)."]}